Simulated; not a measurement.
{"formula": "VPd6Au2", "space_group": "P-62m", "property": "orbital make-up of the electronic states", "method": {"name": "r²SCAN, with Löwdin's projections of the states", "program": "our DFT code", "known_error": "In our tests on 61 crystals, our DFT code and VASP agreed within 0.05 eV on a centre and 1 point on a share nine times in ten, but another choice of orbitals often changes a share by 10 to 60% of itself, and typically moves a centre by 0.1 eV, or by 0.3 for an early metal's d and 0.7 for a metal's p."}, "notes": ["Our DFT code projects the states on free atoms' orbitals, made orthogonal by Löwdin's method, and our own script averages over energy, so counts and shares are approximate.", "The values leave out spin–orbit coupling."], "caution": "The crystal's structure or ground state is in some doubt; see the notes after the results.", "structure": {"cell": {"a": 7.598, "c": 2.784}, "sites": [["V", "1a", 0, 0, 0], ["Pd", "3f", 0.3435, 0, 0], ["Pd", "3g", 0.7155, 0, 0.5], ["Au", "2d", "1/3", "2/3", 0.5]], "relaxed_in": "r²SCAN", "starting_structure": "a calculated one from the Alexandria database"}, "values": {"filled_shells": null, "shares_at_the_fermi_level_percent": null}, "ground_state": {"method": "r²SCAN", "program": "our DFT code", "energy_above_hull_meV_per_atom": 13, "magnetic_order": "antiferromagnetic"}, "notes_on_the_results": {"notes": ["A run for this analysis departs from the ground state's: a moment differs by 0.90 μB. So one of the two isn't converged, or they are in different states. For that reason its figures, which follow, don't count as the crystal's values. Filled states per atom, of the shells that this analysis covers, with their centre, and in brackets their mean energies around the 10% and the 90% mark: V 3d, 3.7 electrons at −2.63 eV (−4.79 to −0.33); Pd 4d, 9.3 electrons at −2.83 eV (−5.04 to −0.90); Au 5d, 9.7 electrons at −4.16 eV (−5.66 to −1.59). Energies are from the Fermi level, and states are counted down to −12 eV, or −17 for V 3d. A shell may have gaps between its marks, and a little weight in a distant band can pull either one far out.", "A run for this analysis departs from the ground state's: a moment differs by 0.90 μB. So one of the two isn't converged, or they are in different states. For that reason its figures, which follow, don't count as the crystal's values. States at the Fermi level, per eV and per atom of each element: V 3d 1.263, Pd 4d 0.315 and Au 5d 0.135. So the states there are 30% V 3d, 45% Pd 4d, 6% Au 5d and 18% in other orbitals. All the states, of both spins, per eV and atom: 0.466 at the Fermi level. Below it they average 0.487 over 0.3 eV and 1.187 over 1.5 eV, and above it 0.544 and 0.728. Within 1.5 eV of the Fermi level, and averaged over about 0.1 eV, that density is highest (1.72) at −1.20 eV. It is lowest (0.45) at +1.15 eV.", "The remaining notes are on the crystal's structure and ground state.", "Only some starts reach its moments, and DFT often gives such a metal moments that the real one lacks, so this one's may not be real."]}, "run_times": {"this_property": ["Our DFT code, r²SCAN single point with density of states, 4 runs (18 atoms, 1,200-point k-mesh for the density of states, spin-polarised): from 3.0 min (252 k-points) to 5.7 min (640 k-points) on 16 vCPUs (AMD EPYC), summing to 18 min."]}}